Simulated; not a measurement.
{"material": "Fd-3m LaPt₂(111) on I4/mcm Mo₅Si₃(101)", "family": "joints between two conductors", "design": {"substrate": "Mo5Si3", "film": "LaPt2", "fit": 1}, "method": "One abrupt interface between two stoichiometric slabs in vacuum, at 0 K, with the film strained to the substrate. Indices are on the axes of each space group's standard setting. Each crystal was relaxed beforehand in r²SCAN+rVV10 in VASP. The learned potential PET-MAD ranked its faces and endings, and with D3 chose the arrangement, and but for magnetic metals and some other magnets set the film's thinning and inner displacements and each slab's far face, which DFT holds as they are. r²SCAN+rVV10 in our DFT code (PAW, 480 eV, dipole correction) relaxed up to 6 Å on each side of the interface, and the same atoms of each slab alone, for up to three pairs of endings. The values are those of the pair with the highest work of separation less the cost of its two cuts, which is the potential's less what the bare slabs gain in DFT. That pair's bare film is then compared, by its shape, with a table, made once beforehand, of the substrates that this library's calculations relaxed for the same cut of its face. Here the most like of them lies clearly above the lowest in a cell that tiles this one, of those with no more paired anions. So the film is also started from that lowest slab, strained to fit, and relaxed and run in the same way as the search's. It ends 0.21 J/m² lower, so the work of separation, the film's bare levels and the contact potential are that film's.", "check_against_measurements": {"summary": "The works were compared with published values for 30 pairs. The 6 pairs of solid elements, whose values rest on estimated surface energies, were 0.27 J/m² off (root mean square), but the 24 of a metal on a carbide, nitride or boride, mostly measured as liquid drops and then raised by 28% (the median by which the solid metals' calculated surface energies exceed their liquids' measured surface tensions), were 1.3 J/m² too high on average, and their differences hardly beat predicting none (1.15 against 1.26 J/m²). The work functions of 41 faces, nearly all of elements, were 0.31 eV off, and 0.11 eV too low on average. Works between other compounds, and the distance, are unchecked. About a fifth of the library was added after this comparison: most of its magnets, ordered alloys and semimetals, every crystal of over 24 atoms, and those with Pr, Nd or a noble gas.", "properties": {"work of separation": {"bar": "missed, with an error in a change of 1.18 J/m², against a bar of 0.45 and 1.44 for predicting no change", "least_change_taken_as_resolved": "1.45 J/m²"}, "contact potential": {"bar": "missed, with an error in a change of 0.41 eV, against a bar of 0.30 and 0.82 for predicting no change", "least_change_taken_as_resolved": "0.45 eV"}}}, "warnings": ["Nothing tests how far the two crystals would react in time, or whether this interface could be grown. Other faces, endings or oxygen contents can give very different values."], "caution": "Some of these results are doubtful; see the notes after them.", "substrate": {"formula": "Mo5Si3", "space_group": "I4/mcm", "lattice_lengths_A": [9.634, 9.634, 4.892], "face": "(101)", "cells_in_the_ending": 1, "outer_planes_before_relaxing": "Mo, MoSi at 0.5 Å, Mo₂Si at 0.8 Å, Si at 1.1 Å", "on_the_relaxed_bare_face": "each element's outermost atom lies at a depth of 0.0 Å for Mo and 0.2 Å for Si", "bare_work_function_eV": 4.54}, "film": {"formula": "LaPt2", "space_group": "Fd-3m", "lattice_lengths_A": [7.801, 7.801, 7.801], "face": "(111)", "cells_in_the_ending": 1, "outer_planes_before_relaxing": "Pt, La at 0.6 Å, Pt₃ at 2.3 Å", "on_the_relaxed_bare_face": "each element's outermost atom lies at a depth of 0.0 Å for La and 0.2 Å for Pt", "note": "The lattice lengths are the unstrained crystal's, and the bare levels the strained film's.", "bare_work_function_eV": 3.14}, "fit": "4 cells of LaPt₂(111) on 2 of Mo₅Si₃(101), with [1-21] along [010], in 104.1 Å² and 168 atoms; the film is strained by +0.8% and −2.1% in the plane and +0.8% along its normal", "values": {"work_of_separation_J_per_m2": 2.95, "shortest_distance_across_A": 2.44, "contact_potential_eV": -1.39}, "standard_errors": {"work_of_separation_J_per_m2": 0.06, "shortest_distance_across_A": 0.05, "contact_potential_eV": 0.03}, "definitions": {"work_of_separation_J_per_m2": "The energy to part the interface into two relaxed slabs, with the film still strained.", "shortest_distance_across_A": "The shortest distance between an atom of the substrate and one of the film.", "contact_potential_eV": "The film's work function less the substrate's, on the bare faces that join.", "standard_errors": "Rough allowances for tied endings or joined cells, a field in a slab, charge in r²SCAN's bands or a semimetal's gap on the k-mesh. They aren't statistical, and leave out the method's own error."}, "search": ["the learned potential PET-MAD, with D3's dispersion, relaxed 126 placings of 9 pairs of endings, and has a work of separation of 3.37 J/m² for this one, against its own bare slabs", "Mo₅Si₃ ends, before relaxing and in one cell of its face, in Mo, MoSi at 0.5 Å, Mo₂Si at 0.8 Å, Si at 1.1 Å", "LaPt₂ ends, before relaxing and in one cell of its face, in Pt, La at 0.6 Å, Pt₃ at 2.3 Å"], "other_endings": ["with Mo₅Si₃ ending in MoSi, Mo₂Si at 0.4 Å, Si at 0.7 Å, Mo at 1.1 Å, the search's own cells rank 0.03 J/m² behind in the same DFT, and that pair was taken no further", "with Mo₅Si₃ ending in Mo, Mo at 0.7 Å, MoSi at 1.2 Å, Mo₂Si at 1.5 Å, the search's own cells rank 0.13 J/m² behind in the same DFT, and that pair was taken no further", "another pair of endings ties with the first, in this ranking or in the potential's alone, so its values could have come first"], "bonding": "shortest distance across 2.44 Å (Pt–Si, the film's atom first); contacts within 1.17 times their covalent radii and 0.7 Å of both atoms' shortest: Pt–Si 4.8 per nm² at 2.44–2.84 Å, Pt–Mo 7.7 per nm² at 2.58–3.00 Å, La–Mo 9.6 per nm² at 2.89–3.69 Å, La–Si 3.8 per nm² at 3.02–3.22 Å", "structure": {"cell_A": [[-6.411, 7.19, 0.0], [-8.064, -7.19, 0.0], [0.0, 0.0, 40.32]], "symbols": "Mo Si Mo Mo Si Mo Si Mo Mo Si Mo Mo Si Mo Si Mo Mo Si Mo Mo Si Mo Si Mo Mo Si Mo Mo Si Mo Si Mo Mo Si Mo Mo Si Mo Si Mo Mo Si Mo Mo Si Mo Si Mo Mo Si Mo Mo Si Mo Si Mo Mo Si Mo Mo Si Mo Si Mo Mo Si Mo Mo Si Mo Si Mo Mo Si Mo Mo Si Mo Si Mo Mo Si Mo Mo Si Mo Si Mo Mo Si Mo Mo Si Mo Si Mo La Pt Pt Pt La Pt La Pt Pt Pt La Pt La Pt Pt Pt La Pt La Pt Pt Pt La Pt La Pt Pt Pt La Pt La Pt Pt Pt La Pt La Pt Pt Pt La Pt La Pt Pt Pt La Pt La Pt Pt Pt La Pt La Pt Pt Pt La Pt La Pt Pt Pt La Pt La Pt Pt Pt La Pt", "substrate_atoms": 96, "positions_from_the_learned_potential_A": [[-11.38, -0.78, 7.06], [-6.41, 2.88, 7.27], [-8.54, -2.06, 7.51], [-6.59, 0.38, 7.42], [-10.78, -3.25, 7.29], [-4.11, 1.82, 7.8], [-1.98, 0.38, 7.65], [-5.03, 4.8, 8.23], [-9.27, -4.69, 8.83], [-12.24, -0.18, 9.38], [-10.22, -1.67, 9.5], [-7.56, -0.26, 9.59], [-3.49, 3.35, 9.66], [-5.86, 2.19, 9.81], [-7.97, -2.83, 9.99], [-2.98, 0.91, 10.41], [-4.89, 5.0, 11.04], [-8.79, -5.67, 11.45], [-10.06, -3.51, 11.7], [-8.38, -1.01, 11.81], [-4.33, 2.59, 11.83], [-5.7, 0.38, 11.92], [-10.93, -1.14, 12.17], [-6.69, 3.38, 12.56], [-2.83, 1.04, 13.23], [-5.82, 5.56, 13.63], [-3.8, 4.04, 13.86], [-9.2, -1.76, 13.98], [-5.18, 1.84, 13.99], [-8.34, -6.44, 14.08], [-9.62, -4.3, 14.37], [-11.86, -0.56, 14.71], [-6.55, 3.51, 15.41], [-2.38, 0.07, 15.79], [-3.65, 2.2, 16.04], [-10.01, -2.51, 16.2], [-6.01, 1.08, 16.18], [-6.53, 6.12, 16.24], [-4.48, 4.57, 16.34], [-9.15, -5.28, 16.99], [-11.72, -0.41, 17.44], [-8.25, -3.07, 17.94], [-5.44, 2.62, 18.08], [-10.94, -3.16, 18.37], [-6.8, 0.35, 18.44], [-9.13, -0.7, 18.28], [-3.18, 1.5, 18.76], [-5.51, 5.13, 18.57], [-4.14, -0.78, 7.06], [-7.24, -4.31, 7.27], [-7.71, 5.13, 7.51], [-13.83, 0.38, 7.42], [-9.95, 3.94, 7.29], [-11.35, 1.82, 7.8], [-9.22, 0.38, 7.65], [-5.86, -2.39, 8.23], [-8.44, 2.5, 8.83], [-5.0, -0.18, 9.38], [-2.98, -1.67, 9.5], [-0.32, -0.26, 9.59], [-4.32, -3.84, 9.66], [-6.68, -5.0, 9.81], [-7.14, 4.36, 9.99], [-10.22, 0.91, 10.41], [-5.72, -2.19, 11.04], [-7.96, 1.52, 11.45], [-9.23, 3.68, 11.7], [-1.14, -1.01, 11.81], [-11.57, 2.59, 11.83], [-12.94, 0.38, 11.92], [-3.7, -1.14, 12.17], [-7.51, -3.81, 12.56], [-10.07, 1.04, 13.23], [-6.65, -1.63, 13.63], [-4.63, -3.13, 13.88], [-8.38, 5.43, 13.99], [-6.0, -5.34, 13.97], [-7.52, 0.74, 14.11], [-8.79, 2.89, 14.37], [-4.64, -0.58, 14.76], [-7.35, -3.67, 15.38], [-9.6, 0.08, 15.77], [-10.91, 2.24, 16.02], [-9.2, 4.69, 16.21], [-6.86, -6.09, 16.12], [-7.35, -1.09, 16.24], [-5.38, -2.58, 16.5], [-8.32, 1.9, 16.99], [-4.47, -0.44, 17.61], [-7.65, 3.97, 18.27], [-6.27, -4.62, 18.05], [-3.73, -3.2, 18.37], [-13.94, 0.43, 18.46], [-1.8, -0.71, 18.25], [-10.47, 1.45, 18.57], [-6.21, -2.06, 19.01], [-2.35, 1.74, 33.26], [-3.73, -2.81, 31.74], [-1.72, -0.96, 31.74], [-4.37, -0.1, 31.74], [-2.33, 1.72, 29.97], [-3.29, -1.27, 29.46], [-6.63, 6.53, 28.89], [-2.82, 0.24, 27.21], [-8.88, -5.15, 27.21], [-8.65, 4.73, 27.2], [-6.64, 6.61, 25.5], [-2.39, 1.75, 24.98], [-3.36, -1.24, 24.34], [-10.05, -3.85, 22.81], [-3.91, 1.42, 22.7], [-1.34, 0.54, 22.76], [-3.32, -1.28, 20.9], [-6.61, 6.47, 20.53], [-6.38, -1.86, 33.26], [-7.76, -6.4, 31.74], [-5.76, -4.56, 31.74], [-8.4, -3.69, 31.74], [-6.37, -1.88, 29.97], [-7.32, -4.87, 29.46], [-10.66, 2.94, 28.89], [-6.85, -3.36, 27.21], [-4.85, -1.55, 27.21], [-12.68, 1.14, 27.2], [-10.7, 2.92, 25.5], [-6.4, -1.82, 24.95], [-7.33, -4.8, 24.06], [-5.97, -0.33, 22.65], [-7.98, -2.08, 22.67], [-5.4, -2.98, 22.69], [-8.46, -4.85, 20.52], [-4.88, -4.26, 20.46], [-7.57, 3.54, 33.26], [-8.95, -1.01, 31.74], [-6.95, 0.84, 31.74], [-9.59, 1.7, 31.74], [-7.56, 3.51, 29.97], [-8.51, 0.53, 29.46], [-5.44, 1.14, 28.89], [-8.04, 2.04, 27.21], [-6.04, 3.84, 27.21], [-7.46, -0.66, 27.2], [-5.46, 1.15, 25.48], [-7.58, 3.53, 24.97], [-8.55, 0.55, 24.24], [-7.11, 5.06, 22.76], [-9.2, 3.35, 22.75], [-6.49, 2.38, 22.71], [-8.45, 1.24, 20.78], [-5.35, 0.97, 20.3], [-11.6, -0.06, 33.26], [-4.92, 2.59, 31.74], [-10.98, -2.76, 31.74], [-5.56, 5.3, 31.74], [-11.59, -0.08, 29.97], [-4.48, 4.12, 29.46], [-9.47, -2.46, 28.89], [-12.08, -1.56, 27.21], [-10.07, 0.25, 27.21], [-3.43, 2.93, 27.2], [-9.42, -2.47, 25.5], [-11.59, -0.05, 24.97], [-4.53, 4.22, 24.4], [-11.15, 1.49, 22.72], [-13.16, -0.32, 22.75], [-10.55, -1.16, 22.68], [-4.42, 4.0, 21.02], [-9.48, -2.13, 20.41]], "relaxed_positions_A": [[-11.38, -0.78, 7.06], [-6.41, 2.88, 7.27], [-8.54, -2.06, 7.51], [-6.59, 0.38, 7.42], [-10.78, -3.25, 7.29], [-4.11, 1.82, 7.8], [-1.98, 0.38, 7.65], [-5.03, 4.8, 8.23], [-9.27, -4.69, 8.83], [-12.24, -0.18, 9.38], [-10.22, -1.67, 9.5], [-7.56, -0.26, 9.59], [-3.49, 3.35, 9.66], [-5.86, 2.19, 9.81], [-7.97, -2.83, 9.99], [-2.98, 0.91, 10.41], [-4.89, 5.0, 11.04], [-8.79, -5.67, 11.45], [-10.06, -3.51, 11.7], [-8.38, -1.01, 11.81], [-4.33, 2.59, 11.83], [-5.7, 0.38, 11.92], [-10.93, -1.14, 12.17], [-6.69, 3.38, 12.56], [-2.83, 1.04, 13.23], [-5.82, 5.56, 13.63], [-3.79, 4.04, 13.87], [-9.21, -1.76, 14.0], [-5.17, 1.85, 14.0], [-8.36, -6.42, 14.09], [-9.63, -4.28, 14.41], [-11.86, -0.57, 14.71], [-6.55, 3.54, 15.41], [-2.39, 0.04, 15.8], [-3.63, 2.18, 16.05], [-10.0, -2.5, 16.26], [-6.0, 1.08, 16.19], [-6.51, 6.1, 16.24], [-4.46, 4.56, 16.37], [-9.14, -5.28, 16.99], [-11.71, -0.41, 17.47], [-8.27, -3.09, 18.04], [-5.46, 2.6, 18.1], [-10.97, -3.13, 18.45], [-6.8, 0.37, 18.47], [-9.16, -0.71, 18.3], [-3.17, 1.5, 18.78], [-5.49, 5.15, 18.62], [-4.14, -0.78, 7.06], [-7.24, -4.31, 7.27], [-7.71, 5.13, 7.51], [-13.83, 0.38, 7.42], [-9.95, 3.94, 7.29], [-11.35, 1.82, 7.8], [-9.22, 0.38, 7.65], [-5.86, -2.39, 8.23], [-8.44, 2.5, 8.83], [-5.0, -0.18, 9.38], [-2.98, -1.67, 9.5], [-0.32, -0.26, 9.59], [-4.32, -3.84, 9.66], [-6.68, -5.0, 9.81], [-7.14, 4.36, 9.99], [-10.22, 0.91, 10.41], [-5.72, -2.19, 11.04], [-7.96, 1.52, 11.45], [-9.23, 3.68, 11.7], [-1.14, -1.01, 11.81], [-11.57, 2.59, 11.83], [-12.94, 0.38, 11.92], [-3.7, -1.14, 12.17], [-7.51, -3.81, 12.56], [-10.07, 1.04, 13.23], [-6.65, -1.63, 13.63], [-4.63, -3.14, 13.88], [-8.38, 5.43, 14.0], [-6.0, -5.34, 13.99], [-7.52, 0.76, 14.1], [-8.79, 2.91, 14.38], [-4.63, -0.57, 14.74], [-7.36, -3.66, 15.4], [-9.59, 0.05, 15.79], [-10.88, 2.22, 16.03], [-9.2, 4.7, 16.22], [-6.85, -6.09, 16.14], [-7.32, -1.1, 16.25], [-5.36, -2.6, 16.53], [-8.3, 1.91, 16.98], [-4.46, -0.44, 17.63], [-7.62, 3.98, 18.23], [-6.27, -4.62, 18.07], [-3.71, -3.13, 18.41], [-13.95, 0.44, 18.49], [-1.8, -0.7, 18.27], [-10.43, 1.5, 18.59], [-6.2, -2.04, 19.03], [-2.4, 1.73, 33.27], [-3.78, -2.81, 31.75], [-1.77, -0.97, 31.76], [-4.42, -0.1, 31.75], [-2.38, 1.71, 29.99], [-3.34, -1.28, 29.48], [-6.68, 6.52, 28.91], [-2.87, 0.23, 27.22], [-8.93, -5.16, 27.22], [-8.7, 4.72, 27.22], [-6.68, 6.55, 25.52], [-2.44, 1.75, 24.99], [-3.41, -1.26, 24.35], [-10.05, -3.9, 22.77], [-3.95, 1.41, 22.75], [-1.35, 0.56, 22.78], [-3.32, -1.23, 20.96], [-6.64, 6.49, 20.57], [-6.43, -1.87, 33.27], [-7.81, -6.41, 31.75], [-5.81, -4.56, 31.76], [-8.45, -3.7, 31.75], [-6.42, -1.89, 29.99], [-7.37, -4.88, 29.48], [-10.71, 2.93, 28.91], [-6.9, -3.36, 27.22], [-4.9, -1.56, 27.22], [-12.73, 1.13, 27.22], [-10.72, 2.91, 25.5], [-6.44, -1.85, 24.97], [-7.38, -4.84, 24.29], [-5.99, -0.36, 22.68], [-8.0, -2.1, 22.72], [-5.48, -3.04, 22.71], [-7.97, -4.79, 20.75], [-4.76, -4.24, 20.49], [-7.62, 3.53, 33.27], [-9.0, -1.02, 31.75], [-7.0, 0.83, 31.76], [-9.64, 1.69, 31.75], [-7.61, 3.51, 29.99], [-8.56, 0.52, 29.48], [-5.49, 1.13, 28.91], [-8.09, 2.03, 27.22], [-6.09, 3.83, 27.22], [-7.51, -0.67, 27.22], [-5.5, 1.13, 25.49], [-7.64, 3.5, 24.96], [-8.57, 0.54, 24.32], [-7.16, 5.05, 22.78], [-9.23, 3.31, 22.7], [-6.56, 2.35, 22.69], [-8.54, 0.97, 20.9], [-5.39, 0.99, 20.35], [-11.65, -0.07, 33.27], [-4.97, 2.58, 31.75], [-11.03, -2.77, 31.76], [-5.61, 5.29, 31.75], [-11.64, -0.09, 29.99], [-4.53, 4.11, 29.48], [-9.52, -2.46, 28.91], [-12.13, -1.57, 27.22], [-10.12, 0.24, 27.22], [-3.48, 2.93, 27.22], [-9.49, -2.47, 25.5], [-11.63, -0.07, 24.98], [-4.56, 4.18, 24.39], [-11.23, 1.47, 22.77], [-13.21, -0.34, 22.79], [-10.58, -1.18, 22.71], [-4.46, 3.99, 21.06], [-9.46, -2.19, 20.45]], "largest_force_eV_per_A": 0.065}, "notes_on_the_results": {"warnings": ["Alone, the slab of LaPt₂ has rearranged, moving an atom of La by 4.2 Å. Its bare levels are that slab's, and the work is measured against it.", "The joined cell is the search's own, and wasn't started again from the lower bare film, so it may not be the lowest. A lower one would have a higher work, and could have another line-up and dipole.", "The comparison with measurements had each search's own bare slabs and joined cell, so it doesn't test a work that is found this way."]}, "run_times": ["structure search with the learned potential PET-MAD and D3 (168 atoms): 952 s on 16 vCPUs (AMD EPYC).", "r²SCAN+rVV10 relaxation of a slab in our DFT code, 5 runs (96 to 168 atoms): 130 to 1,838 s each on 16 vCPUs (AMD EPYC, Intel Xeon).", "r²SCAN+rVV10 single point of a slab in our DFT code, 2 runs (168 atoms): 311 to 470 s each on 60 vCPUs (AMD EPYC).", "r²SCAN+rVV10 single point of a slab in our DFT code, 3 runs (96 atoms): 79 to 142 s each on 16 vCPUs (AMD EPYC, Intel Xeon).", "r²SCAN+rVV10 relaxation of a slab in our DFT code, 2 runs (72 to 168 atoms): 500 to 3,060 s each on 16 vCPUs (AMD EPYC).", "r²SCAN+rVV10 single point of a slab in our DFT code (72 atoms): 748 s on 16 vCPUs (Intel Xeon).", "r²SCAN+rVV10 single point of a slab in our DFT code (168 atoms): 800 s on 60 vCPUs (AMD EPYC).", "r²SCAN+rVV10 relaxation of the film that starts from the table's slab in our DFT code (72 atoms): 392 s on 16 vCPUs (Intel Xeon).", "r²SCAN+rVV10 single point of the film that starts from the table's slab in our DFT code (72 atoms): 950 s on 16 vCPUs (Intel Xeon)."]}